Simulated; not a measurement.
{"formula": "Pt2AuS4", "space_group": "P2/m", "property": "refractive index and optical absorption", "method": {"name": "r²SCAN by independent particles, moved to HSE06's gap, without excitons, local fields, phonons or spin–orbit coupling", "program": "dft", "known_error": "In our tests on 54 crystals with direct gaps over 1.2 eV, it missed the refractive index measured below the gap by 3% on average, while Abbe numbers were about a quarter too high, and absorption near the edge was often only half the measured."}, "notes": ["If p, d or f levels of Pt and Au form a band edge, spin–orbit coupling mixes them, which can brighten a weak or forbidden transition, though not one that parity forbids.", "The onsets share the error of HSE06's gap. In our tests on nine compounds of Pd, Pt or Ir without moments, none an oxide, fluoride or chloride, HSE06 missed the measured gap by 0.3 eV on average, either way.", "Coordinates of k are in the reciprocal axes of the conventional cell."], "caution": "The crystal's structure or ground state is in some doubt; see the notes after the results.", "structure": {"cell": {"a": 6.315, "b": 7.103, "c": 6.705, "beta": 116.1}, "sites": [["Pt", "1a", 0, 0, 0], ["Pt", "1g", 0.5, 0, 0.5], ["Pt", "2j", 0.5, 0.2466, 0], ["Au", "2n", 0.238, 0.5, 0.4244], ["S", "2m", 0.2328, 0, 0.7939], ["S", "2n", 0.2519, 0.5, 0.7857], ["S", "4o", 0.2946, 0.221, 0.2262]], "relaxed_in": "r²SCAN", "starting_structure": "a guess, made by putting other elements into another crystal's structure, and relaxing or resizing it with learned potentials"}, "values": {"refractive_index_at_long_wavelengths": 3.81, "electronic_permittivity": 14.5, "refractive_index_at_589_nm": 4.68, "refractive_index_at_589_nm_by_polarisation": {"perpendicular to the bc plane": 4.72, "along b": 4.5, "along c": 4.83}, "birefringence_at_long_wavelengths": 0.276, "birefringence_at_589_nm": 0.332, "abbe_number": null, "onset_of_direct_absorption_at_1_per_μm_eV": 1.49, "onset_above_band_gap_eV": 0.56, "onset_of_direct_absorption_at_10_per_μm_eV": 1.7, "direct_absorption_at_589_nm_per_μm": 33, "efficiency_of_an_ideal_solar_cell_0.5_μm_thick_by_direct_absorption_percent": 17.6}, "ground_state": {"method": "r²SCAN", "program": "dft", "energy_above_hull_meV_per_atom": 58, "magnetic_order": "none"}, "notes_on_the_results": {"notes": ["Every transition is moved up by 0.61 eV, which makes the least direct gap 1.36 eV, as in HSE06. The band gap in HSE06 is 0.93 eV, and without phonons nothing is absorbed between the two.", "The transition across r²SCAN's least direct gap, at a point near k = (0.34, 0.5, 0.21), is weak: its Kane energy 2|p|²/m is 0.02 eV, as a mean over polarisations. The first transition at that point whose mean Kane energy is 1 eV or more lies 0.53 eV higher.", "The polarisations' onsets lie close together: their spread, from where one reaches 1 per μm to where all do, is 0.05 eV.", "Up to 8 eV, the mean ε₂, smoothed by 0.1 eV, has a peak of 19 at 2.8 eV.", "Light of 589 nm lies above the direct gap, so the index there is the real part of a complex one, which we haven't tested and which can change fast with the wavelength. The mean index doesn't rise from 656 nm to 486, where it is 5.02 and 4.14, so it has no Abbe number.", "Sunlight (AM1.5G) offers 51.8 mA/cm² above the band gap of 0.93 eV, of which a film 500 nm thick on a mirror, with no reflection at its front, absorbs 30.3 by direct transitions. With only the radiative loss of a perfect absorber with that gap, a film's efficiency would be 17.6%. With so indirect a gap a real film also absorbs with a phonon's help, as silicon does, and could be far more efficient.", "The remaining notes are on the crystal's structure and ground state.", "In r²SCAN, a gap as narrow as this crystal's is often half the real one, or less."]}, "run_times": {"this_property": ["HSE06 single point with band energies (14 atoms, 72 k-points, bands at 10 k-points): 41 s on 16 vCPUs (AMD EPYC).", "HSE06 single point (14 atoms, 72 k-points): 30 s on 16 vCPUs (AMD EPYC).", "r²SCAN single point with independent-particle optics (14 atoms, 120 k-points, 60-point k-mesh for the optics, 152 bands, k·p interpolation between the k-points): 1.8 min on 4 vCPUs (AMD EPYC).", "r²SCAN single point with independent-particle optics (14 atoms, 120 k-points, 1 k-point for the optics, 40 empty bands): 40 s on 4 vCPUs (AMD EPYC).", "Together these used 29 vCPU-minutes."]}}